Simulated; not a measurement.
{"series": "Ions by the loss of O from RuOClₙ, in the gas", "what_changes": "the number of Cl ligands, n", "about": "These values are gathered from the members' own records, and the series may have further members that aren't given here. A pair of members is compared in the methods that have both. The methods disagree on it if two put it in opposite orders, each by more than any stated margin, and it's otherwise too close to tell if one is within that margin. Signs are counted likewise. A percentage is null where the mean size is within the margin. Agreement between methods doesn't show that they're right.", "quantities": [{"quantity": "the threshold at 0 K of dissociative attachment, with the electron on what is lost, in eV", "methods_and_checks": ["A threshold is the least energy that an electron has to bring for the parts at rest, with no barrier or resonance calculated, and a negative one means that the step gives out energy. Single points in PySCF, in a triple-zeta basis with diffuse functions (quadruple zeta for CCSD(T)), on ωB97X-D3(BJ) structures, with a shared spin–orbit shift and, unless the value is vertical, zero-point energy. A member may never have been made. Each ion has the lowest form that any start reached. Other isomers weren't searched for, and may lie lower. Thresholds of attachment aren't checked against measurements."], "members": [{"member": "e⁻ + RuO → Ru + O⁻", "note": "One determinant may give only part of the spin–orbit lowering of the free Ru, so thresholds that produce it may be too high.", "ωB97M-V": 3.19, "PBE0-D3(BJ)": 3.3, "r²SCAN-D4": 3.75, "B2GP-PLYP-D3(BJ)": 3.58, "CCSD(T)": 3.45}, {"member": "e⁻ + RuOCl → RuCl + O⁻", "note": "The methods disagree on the spin of RuOCl: the doublet is lower in ωB97M-V, by up to 0.06 eV. The relaxed RuOCl is taken as the quartet in every method. ωB97M-V is 0.52 eV from CCSD(T) for this value, so the main value is unsure.", "ωB97M-V": 2.9, "PBE0-D3(BJ)": 3.22, "r²SCAN-D4": 3.71, "B2GP-PLYP-D3(BJ)": 3.5, "CCSD(T)": 3.42}, {"member": "e⁻ + RuOCl2 → RuCl2 + O⁻", "note": "The methods disagree on the spin of RuOCl2: the triplet is lower in r²SCAN-D4, by up to 0.03 eV. The relaxed RuOCl2 is taken as the singlet in every method. ωB97M-V is 0.41 eV from CCSD(T) for this value, so the main value is unsure. Its own record has more doubts.", "ωB97M-V": 2.57, "PBE0-D3(BJ)": 2.68, "r²SCAN-D4": 3.11, "B2GP-PLYP-D3(BJ)": 3.33, "CCSD(T)": 2.98}, {"member": "e⁻ + RuOCl3 → RuCl3 + O⁻", "note": "ωB97M-V is 0.43 eV from CCSD(T) for this value, so the main value is unsure. CCSD(T) is unsure, since its triples move it by 0.74 eV for this value.", "ωB97M-V": 2.43, "PBE0-D3(BJ)": 2.64, "r²SCAN-D4": 3.02, "B2GP-PLYP-D3(BJ)": 3.21, "CCSD(T)": 2.86}, {"member": "e⁻ + RuOCl4 → RuCl4 + O⁻", "note": "The methods disagree on the spin of RuCl4: the quintet is lower in r²SCAN-D4, by up to 0.03 eV. The relaxed RuCl4 is taken as the singlet in every method. ωB97M-V is 0.67 eV from CCSD(T) for this value, so the main value is unsure. Its own record has more doubts.", "ωB97M-V": 1.42, "PBE0-D3(BJ)": 1.71, "r²SCAN-D4": 2.15, "B2GP-PLYP-D3(BJ)": 2.47, "CCSD(T)": 2.1}], "agreement": {"margin": 0.05, "all methods": {"on_each_member's_sign": {"agree": 5, "disagree": 0}, "on_each_pair's_order": {"agree": 8, "disagree": 0, "too_close_to_tell": 2}}, "PBE0-D3(BJ) against ωB97M-V": {"on_each_member's_sign": {"agree": 5, "disagree": 0}, "on_each_pair's_order": {"agree": 9, "disagree": 0, "too_close_to_tell": 1}, "mean_difference": 0.208, "mean_absolute_difference_as_percent_of_the_mean_size": 8.3, "mean_absolute_difference_in_changes_between_members_as_percent_of_their_mean_size": 15.0}, "r²SCAN-D4 against ωB97M-V": {"on_each_member's_sign": {"agree": 5, "disagree": 0}, "on_each_pair's_order": {"agree": 9, "disagree": 0, "too_close_to_tell": 1}, "mean_difference": 0.646, "mean_absolute_difference_as_percent_of_the_mean_size": 25.8, "mean_absolute_difference_in_changes_between_members_as_percent_of_their_mean_size": 17.7}, "B2GP-PLYP-D3(BJ) against ωB97M-V": {"on_each_member's_sign": {"agree": 5, "disagree": 0}, "on_each_pair's_order": {"agree": 10, "disagree": 0}, "mean_difference": 0.716, "mean_absolute_difference_as_percent_of_the_mean_size": 28.6, "mean_absolute_difference_in_changes_between_members_as_percent_of_their_mean_size": 37.4}, "CCSD(T) against ωB97M-V": {"on_each_member's_sign": {"agree": 5, "disagree": 0}, "on_each_pair's_order": {"agree": 9, "disagree": 0, "too_close_to_tell": 1}, "mean_difference": 0.46, "mean_absolute_difference_as_percent_of_the_mean_size": 18.4, "mean_absolute_difference_in_changes_between_members_as_percent_of_their_mean_size": 23.7}}}, {"quantity": "the threshold at 0 K of dissociative ionisation, in eV", "methods_and_checks": ["A threshold is the least energy that an electron has to bring for the parts at rest, with no barrier or resonance calculated, and a negative one means that the step gives out energy. Single points in PySCF, in a triple-zeta basis with diffuse functions (quadruple zeta for CCSD(T)), on ωB97X-D3(BJ) structures, with a shared spin–orbit shift and, unless the value is vertical, zero-point energy. A member may never have been made. Each ion has the lowest form that any start reached. Other isomers weren't searched for, and may lie lower. The check that follows covers only the members that are marked as within it. On 16 measured thresholds of dissociative ionisation (of halomethanes, three hydrides and three carbonyls), ωB97M-V is off by a mean of 0.25 eV (2.1%), which passes the limit of 3% that was set beforehand, as do its trends."], "members": [{"member": "e⁻ + RuO → Ru⁺ + O + 2 e⁻", "note": "ωB97M-V is 0.51 eV from CCSD(T) for this value, so the main value is unsure. CCSD(T) is unsure, since its triples move it by 0.78 eV for this value. Its own record has more doubts.", "ωB97M-V": 11.54, "PBE0-D3(BJ)": 11.98, "r²SCAN-D4": 12.75, "B2GP-PLYP-D3(BJ)": 12.1, "CCSD(T)": 12.05}, {"member": "e⁻ + RuOCl → RuCl⁺ + O + 2 e⁻", "note": "The methods disagree on the spin of RuOCl: the doublet is lower in ωB97M-V, by up to 0.06 eV. The relaxed RuOCl is taken as the quartet in every method. CCSD(T) is unsure, since its triples move it by 0.68 eV for this value.", "ωB97M-V": 12.67, "PBE0-D3(BJ)": 12.73, "r²SCAN-D4": 13.25, "B2GP-PLYP-D3(BJ)": 13.05, "CCSD(T)": 12.93}, {"member": "e⁻ + RuOCl2 → RuCl2⁺ + O + 2 e⁻", "note": "The methods disagree on the spin of RuOCl2: the triplet is lower in r²SCAN-D4, by up to 0.03 eV. The relaxed RuOCl2 is taken as the singlet in every method. CCSD(T) is unsure, since its triples move it by 0.72 eV for this value. Its own record has more doubts.", "ωB97M-V": 13.82, "PBE0-D3(BJ)": 13.7, "r²SCAN-D4": 14.03, "B2GP-PLYP-D3(BJ)": 14.35, "CCSD(T)": 14.15}, {"member": "e⁻ + RuOCl3 → RuCl3⁺ + O + 2 e⁻", "ωB97M-V": 13.6, "PBE0-D3(BJ)": 13.49, "r²SCAN-D4": 13.76, "B2GP-PLYP-D3(BJ)": 13.88, "CCSD(T)": 13.76}, {"member": "e⁻ + RuOCl4 → RuCl4⁺ + O + 2 e⁻", "note": "ωB97M-V is 0.37 eV from CCSD(T) for this value, so the main value is unsure.", "ωB97M-V": 12.73, "PBE0-D3(BJ)": 12.58, "r²SCAN-D4": 12.85, "B2GP-PLYP-D3(BJ)": 13.19, "CCSD(T)": 13.1}], "agreement": {"margin": 0.05, "all methods": {"on_each_member's_sign": {"agree": 5, "disagree": 0}, "on_each_pair's_order": {"agree": 9, "disagree": 1}}, "PBE0-D3(BJ) against ωB97M-V": {"on_each_member's_sign": {"agree": 5, "disagree": 0}, "on_each_pair's_order": {"agree": 9, "disagree": 1}, "mean_difference": 0.024, "mean_absolute_difference_as_percent_of_the_mean_size": 1.4, "mean_absolute_difference_in_changes_between_members_as_percent_of_their_mean_size": 24.8}, "r²SCAN-D4 against ωB97M-V": {"on_each_member's_sign": {"agree": 5, "disagree": 0}, "on_each_pair's_order": {"agree": 9, "disagree": 1}, "mean_difference": 0.456, "mean_absolute_difference_as_percent_of_the_mean_size": 3.5, "mean_absolute_difference_in_changes_between_members_as_percent_of_their_mean_size": 47.4}, "B2GP-PLYP-D3(BJ) against ωB97M-V": {"on_each_member's_sign": {"agree": 5, "disagree": 0}, "on_each_pair's_order": {"agree": 10, "disagree": 0}, "mean_difference": 0.442, "mean_absolute_difference_as_percent_of_the_mean_size": 3.4, "mean_absolute_difference_in_changes_between_members_as_percent_of_their_mean_size": 12.9}, "CCSD(T) against ωB97M-V": {"on_each_member's_sign": {"agree": 5, "disagree": 0}, "on_each_pair's_order": {"agree": 10, "disagree": 0}, "mean_difference": 0.326, "mean_absolute_difference_as_percent_of_the_mean_size": 2.5, "mean_absolute_difference_in_changes_between_members_as_percent_of_their_mean_size": 14.8}}}, {"quantity": "the threshold at 0 K of dissociative attachment, with the electron on what remains, in eV", "methods_and_checks": ["A threshold is the least energy that an electron has to bring for the parts at rest, with no barrier or resonance calculated, and a negative one means that the step gives out energy. Single points in PySCF, in a triple-zeta basis with diffuse functions (quadruple zeta for CCSD(T)), on ωB97X-D3(BJ) structures, with a shared spin–orbit shift and, unless the value is vertical, zero-point energy. A member may never have been made. Each ion has the lowest form that any start reached. Other isomers weren't searched for, and may lie lower. Thresholds of attachment aren't checked against measurements."], "members": [{"member": "e⁻ + RuO → Ru⁻ + O", "note": "One determinant may give only part of the spin–orbit lowering of the free Ru⁻, so thresholds that produce it may be too high.", "ωB97M-V": 3.71, "PBE0-D3(BJ)": 3.89, "r²SCAN-D4": 4.4, "B2GP-PLYP-D3(BJ)": 4.09, "CCSD(T)": 3.81}, {"member": "e⁻ + RuOCl → RuCl⁻ + O", "note": "The methods disagree on the spin of RuOCl: the doublet is lower in ωB97M-V, by up to 0.06 eV. The relaxed RuOCl is taken as the quartet in every method. CCSD(T) is unsure, since its triples move it by 0.63 eV for this value.", "ωB97M-V": 3.13, "PBE0-D3(BJ)": 3.26, "r²SCAN-D4": 3.69, "B2GP-PLYP-D3(BJ)": 3.47, "CCSD(T)": 3.24}, {"member": "e⁻ + RuOCl2 → RuCl2⁻ + O", "note": "The methods disagree on the spin of RuOCl2: the triplet is lower in r²SCAN-D4, by up to 0.03 eV. The relaxed RuOCl2 is taken as the singlet in every method. ωB97M-V is 0.42 eV from CCSD(T) for this value, so the main value is unsure. Its own record has more doubts.", "ωB97M-V": 1.3, "PBE0-D3(BJ)": 1.57, "r²SCAN-D4": 2.13, "B2GP-PLYP-D3(BJ)": 2.03, "CCSD(T)": 1.72}, {"member": "e⁻ + RuOCl3 → RuCl3⁻ + O", "note": "ωB97M-V is 0.40 eV from CCSD(T) for this value, so the main value is unsure. CCSD(T) is unsure, since its triples move it by 1.26 eV for this value.", "ωB97M-V": 0.03, "PBE0-D3(BJ)": 0.42, "r²SCAN-D4": 1.13, "B2GP-PLYP-D3(BJ)": 0.92, "CCSD(T)": 0.43}, {"member": "e⁻ + RuOCl4 → RuCl4⁻ + O", "note": "ωB97M-V is 0.60 eV from CCSD(T) for this value, so the main value is unsure. CCSD(T) is unsure, since its triples move it by 1.30 eV for this value.", "ωB97M-V": -1.36, "PBE0-D3(BJ)": -1.04, "r²SCAN-D4": -0.37, "B2GP-PLYP-D3(BJ)": -0.09, "CCSD(T)": -0.76}], "agreement": {"margin": 0.05, "all methods": {"on_each_member's_sign": {"agree": 4, "disagree": 0, "too_close_to_tell": 1}, "on_each_pair's_order": {"agree": 10, "disagree": 0}}, "PBE0-D3(BJ) against ωB97M-V": {"on_each_member's_sign": {"agree": 4, "disagree": 0, "too_close_to_tell": 1}, "on_each_pair's_order": {"agree": 10, "disagree": 0}, "mean_difference": 0.258, "mean_absolute_difference_as_percent_of_the_mean_size": 13.5, "mean_absolute_difference_in_changes_between_members_as_percent_of_their_mean_size": 5.0}, "r²SCAN-D4 against ωB97M-V": {"on_each_member's_sign": {"agree": 4, "disagree": 0, "too_close_to_tell": 1}, "on_each_pair's_order": {"agree": 10, "disagree": 0}, "mean_difference": 0.834, "mean_absolute_difference_as_percent_of_the_mean_size": 43.8, "mean_absolute_difference_in_changes_between_members_as_percent_of_their_mean_size": 10.4}, "B2GP-PLYP-D3(BJ) against ωB97M-V": {"on_each_member's_sign": {"agree": 4, "disagree": 0, "too_close_to_tell": 1}, "on_each_pair's_order": {"agree": 10, "disagree": 0}, "mean_difference": 0.722, "mean_absolute_difference_as_percent_of_the_mean_size": 37.9, "mean_absolute_difference_in_changes_between_members_as_percent_of_their_mean_size": 17.9}, "CCSD(T) against ωB97M-V": {"on_each_member's_sign": {"agree": 4, "disagree": 0, "too_close_to_tell": 1}, "on_each_pair's_order": {"agree": 10, "disagree": 0}, "mean_difference": 0.326, "mean_absolute_difference_as_percent_of_the_mean_size": 17.1, "mean_absolute_difference_in_changes_between_members_as_percent_of_their_mean_size": 9.9}}}]}